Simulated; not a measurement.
{"formula": "Hf2NiSi3", "space_group": "Fmmm", "property": "relaxed structure and formation energy", "method": {"name": "r²SCAN", "program": "dft", "known_error": "On alloys and other crystals with few anions or none in our tests, it missed measured formation enthalpies by 0.05 eV per atom and volumes by 1.5% on average. Its competing phases and elements may have used any of our builds. Put on one zero, their energies agreed within 0.13 meV per atom in nine of ten, but about one magnetic run in fifty ended in another state."}, "notes": ["A learned potential took the relaxation's first steps, and DFT finished it. No distortion of lower symmetry was looked for, except any that an order of spins or orbitals brings, so the crystal may be unstable against one.", "The values with spin–orbit coupling rest on a further run, with no atom moved. All the others leave it out.", "The hull is built from a list of measured and predicted phases of these elements, in the same method. Most of those were relaxed by a learned potential and then loosely by DFT, which in a few left the potential's cell as it was.", "In our tests the cohesive energies of 22 transition metals missed by 0.4 eV per atom on average, and a compound carries its elements' errors in proportion.", "The states at the Fermi level are averaged over about 0.1 eV.", "A label such as Hf1 counts that element's sites, in the structure's order.", "The formation energy is relative to hcp Hf, ferromagnetic fcc Ni and diamond Si.", "Our list of phases has no other structure of this formula, so none was compared."], "values": {"formation_energy_eV_per_atom": -0.679, "energy_above_hull_meV_per_atom": 80, "cohesive_energy_eV_per_atom": 5.91, "band_gap_eV": 0.0, "states_at_fermi_level_per_eV_per_atom": 0.17, "unenhanced_sommerfeld_coefficient_mJ_per_K2_per_mol_of_atoms": 0.41, "density_g_per_cm3": 9.0, "volume_Å3_per_atom": 15.37, "magnetic_order": "none", "formation_energy_with_spin_orbit_eV_per_atom": -0.677, "band_gap_with_spin_orbit_eV": 0.0, "states_at_fermi_level_with_spin_orbit_per_eV_per_atom": 0.16, "dimensions_of_bonding": 3, "is_polar": false, "nearest_neighbours_Å": {"Ni–Si": 2.13, "Hf–Si": 2.83}, "neighbours": {"Hf1": "8 Si at 2.83 Å, 4 Ni at 2.86 Å and 2 Hf at 3.63 Å", "Hf2": "10 Si at 2.88 Å, 2 Ni at 2.90 Å and 1 Hf at 3.48 Å", "Ni": "3 Si (2 at 2.13 and 1 at 2.14 Å) and 6 Hf (4 at 2.86 and 2 at 2.90 Å)", "Si1": "1 Ni at 2.14 Å, 2 Si at 2.29 Å and 6 Hf (4 at 2.83 and 2 at 2.88 Å)", "Si2": "1 Ni at 2.13 Å, 2 Si at 2.29 Å and 6 Hf (2 at 2.83 and 4 at 2.88 Å)"}, "lowest_mixture_of_other_formulas": [{"formula": "Hf2Ni3Si4", "space_group": "Cmce", "share_of_atoms": 0.5, "formation_energy_eV_per_atom": -0.758, "structure_is_from": "the Materials Project"}, {"formula": "HfSi", "space_group": "Pnma", "share_of_atoms": 0.444, "formation_energy_eV_per_atom": -0.857, "structure_is_from": "the Materials Project"}, {"formula": "Si", "share_of_atoms": 0.056}], "energy_above_that_mixture_meV_per_atom": 80}, "structure": {"cell": {"a": 7.251, "b": 7.666, "c": 13.277}, "sites": [["Hf", "8f", 0.25, 0.25, 0.25], ["Hf", "8g", 0.2402, 0, 0], ["Ni", "8i", 0, 0, 0.334], ["Si", "8i", 0, 0, 0.173], ["Si", "16m", 0, 0.2412, 0.4138]], "relaxed_in": "r²SCAN", "before_relaxation": {"source": "a calculated one from the Alexandria database", "space_group": "Fmmm", "cell": {"a": 7.26, "b": 7.718, "c": 13.379}, "sites": [["Hf", "8f", 0.25, 0.25, 0.25], ["Hf", "8g", 0.2406, 0, 0], ["Ni", "8i", 0, 0, 0.3341], ["Si", "8i", 0, 0, 0.1727], ["Si", "16m", 0, 0.242, 0.4139]]}}, "notes_on_the_results": {"notes": ["No lower state came from starting with parallel spins.", "Its electrons could fill whole bands, but these overlap the next by at least 0.90 eV."]}, "run_times": {"relaxation_and_ground_state": ["The learned potential PET-OMat, first guess at the structure, which DFT may not use (12 atoms): 10 s on 4 vCPUs (Intel Xeon).", "r²SCAN single point, 4 runs (12 atoms): from 14 s (192 k-points, light settings) to 43 s (192 k-points, spin-polarised, light settings) on 4 vCPUs, summing to 2.0 min.", "r²SCAN single point (12 atoms, 512 k-points): 8 s on 16 vCPUs (AMD EPYC).", "r²SCAN relaxation (12 atoms, 200 k-points, 5 steps): 15 s on 16 vCPUs (Intel Xeon).", "r²SCAN single point with band energies, 2 runs (12 atoms, 243 k-points): 11 s (bands at 224 k-points) and 58 s (bands at 724 k-points) on 16 vCPUs (AMD EPYC).", "r²SCAN single point with band energies, 2 runs (12 atoms, 243 k-points, bands at 14 k-points): 25 to 28 s each on 4 vCPUs (Intel Xeon).", "r²SCAN single point with density of states (12 atoms, 128 k-points, 1,024-point k-mesh for the density of states): 10 s on 16 vCPUs (AMD EPYC).", "r²SCAN+SOC single point with density of states (12 atoms, 128 k-points, 1,024-point k-mesh for the density of states): 50 s on 16 vCPUs (Intel Xeon).", "Together these used 53 vCPU-minutes."]}}